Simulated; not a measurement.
{"formula": "FePt6Al", "space_group": "P4/mmm", "property": "electric field gradients and quadrupole couplings", "method": {"name": "r²SCAN", "program": "dft", "known_error": "These runs use the DFT code's usual PAW data, as the ground state did."}, "notes": ["The gradients are for atoms at rest. Vzz is the tensor's principal value of largest size. A coupling is the size of eQVzz/h, for the isotope's tabulated quadrupole moment Q (Stone, IAEA, INDC(NDS)-0833, 2021). A site's number counts its element's sites in the structure's order.", "Spin–orbit coupling is left out, which can move the gradients at and beside Pt. In our tests it moved some heavy elements' by next to nothing, and Bi's in Bi₂Se₃ by over half.", "The remaining notes are on the crystal's structure and ground state.", "r²SCAN puts the magnetic metals Cr, Fe and Co too low in energy beside many of their compounds, so one that has been made can seem unstable, most of all where that element is among its competing phases.", "r²SCAN can give a metal moments that are too large, or that the real one lacks, and can choose the wrong order."], "caution": "Some of these results are doubtful; see the notes after them.", "values": {"sites": {"Fe": {"Vzz_1e21_V_per_m2": -0.96, "asymmetry": 0.38}, "Pt1": {"Vzz_1e21_V_per_m2": -6.9, "asymmetry": 0.24, "Vzz_axis": "along c"}, "Pt2": {"Vzz_1e21_V_per_m2": -10.2, "asymmetry": 0.07, "Vzz_axis": "along c"}, "Pt3": {"Vzz_1e21_V_per_m2": -8.42, "asymmetry": 0.05, "Vzz_axis": "at right angles to c"}, "Al": {"Vzz_1e21_V_per_m2": -0.08, "asymmetry": 0.3, "isotope": "27Al", "quadrupole_coupling_size_MHz": 0.271, "highest_NQR_line_MHz": 0.08}}}, "structure": {"cell": {"a": 3.885, "c": 7.785}, "sites": [["Fe", "1a", 0, 0, 0], ["Pt", "1c", 0.5, 0.5, 0], ["Pt", "1d", 0.5, 0.5, 0.5], ["Pt", "4i", 0, 0.5, 0.2498], ["Al", "1b", 0, 0, 0.5]], "relaxed_in": "r²SCAN", "starting_structure": "a calculated one from the Alexandria database"}, "ground_state": {"method": "r²SCAN", "program": "dft", "energy_above_hull_meV_per_atom": 8, "magnetic_order": "antiferromagnetic"}, "notes_on_the_results": {"notes": ["By Löwdin's projections in the DFT code, Pt1's d orbitals hold 8.99 electrons, and dxy + dx²−y² − (dxz + dyz)/2 − dz² is +0.06, with z along the axis of Vzz; Pt2's d orbitals hold 8.97 electrons, and dxy + dx²−y² − (dxz + dyz)/2 − dz² is +0.05, with z along the axis of Vzz; Pt3's d orbitals hold 8.98 electrons, and dxy + dx²−y² − (dxz + dyz)/2 − dz² is +0.06, with z along the axis of Vzz. These counts move charge from anions to cations, so they compare only between sites with like neighbours, and to about 0.03 electron. A positive imbalance makes Vzz more positive, but uneven p orbitals, which aren't counted, often outweigh it.", "The gradient at Pt1, Pt2 and Pt3 is what is left of large parts that cancel.", "At Fe and Al, a coarser mesh of k-points may change the gradient by up to a quarter, or by 0.04 × 10²¹ V/m² where it is small.", "We haven't compared a gradient at Pt1, Pt2 and Pt3 with measurement, so the known error doesn't cover it.", "The gradients are those of the magnetic state, whose order, uneven filling of the orbitals or slight distortion can give a site a gradient or an asymmetry that the structure's symmetry forbids. Where it makes a site's atoms differ, the largest is given. Vzz runs from −8.42 to −8.16 at Pt3. An NQR line leaves out the hyperfine field of that order, which would split it."]}, "run_times": {"this_property": ["r²SCAN single point with electric field gradients (16 atoms, 784 k-points, spin-polarised): 71 s on 16 vCPUs (Intel Xeon).", "r²SCAN single point with electric field gradients on a coarser k-mesh as a check (16 atoms, 400 k-points, spin-polarised): 88 s on 16 vCPUs (Intel Xeon).", "r²SCAN single point (16 atoms, 400 k-points, spin-polarised): 35 s on 16 vCPUs (AMD EPYC).", "Together these used 52 vCPU-minutes."]}}